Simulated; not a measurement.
{"formula": "Rh3In2S2", "space_group": "R-3m", "property": "relaxed structure and formation energy", "method": {"name": "r²SCAN", "program": "dft", "known_error": "On compounds other than oxides and halides in our tests, it missed measured formation enthalpies by 0.06 eV per atom and volumes by 1.6% on average. Its competing phases and elements may have used any of our builds. Put on one zero, their energies agreed within 0.13 meV per atom in nine of ten, but about one magnetic run in fifty ended in another state."}, "notes": ["A learned potential took the relaxation's first steps, and DFT finished it. No distortion of lower symmetry was looked for, except any that an order of spins or orbitals brings, so the crystal may be unstable against one.", "The hull is built from a list of measured and predicted phases of these elements, in the same method. Most of those were relaxed by a learned potential and then loosely by DFT, which in a few left the potential's cell as it was.", "In our tests the cohesive energies of 22 transition metals missed by 0.4 eV per atom on average, and a compound carries its elements' errors in proportion.", "The states at the Fermi level are averaged over about 0.1 eV.", "A label such as In1 counts that element's sites, in the structure's order.", "The formation energy is relative to fcc Rh, tetragonal In and orthorhombic S₈.", "Our list of phases has no other structure of this formula, so none was compared."], "values": {"formation_energy_eV_per_atom": -0.621, "energy_above_hull_meV_per_atom": 0, "cohesive_energy_eV_per_atom": 4.48, "band_gap_eV": 0.0, "states_at_fermi_level_per_eV_per_atom": 0.46, "unenhanced_sommerfeld_coefficient_mJ_per_K2_per_mol_of_atoms": 1.08, "density_g_per_cm3": 8.03, "volume_Å3_per_atom": 17.8, "magnetic_order": "none", "dimensions_of_bonding": 3, "is_polar": false, "nearest_neighbours_Å": {"Rh–S": 2.29, "Rh–In": 2.79}, "neighbours": {"Rh": "2 S at 2.29 Å (180° apart), 4 In (2 at 2.79 and 2 at 2.82 Å) and 4 Rh at 2.82 Å", "In1": "6 Rh at 2.79 Å and 6 S at 3.32 Å [2 more S at 3.88 Å]", "In2": "6 Rh at 2.82 Å and 2 S at 2.92 Å", "S": "3 Rh at 2.29 Å and 4 In (1 at 2.92 and 3 at 3.32 Å)"}, "shortest_distances_of_other_pairs_Å": {"In–In": 3.96}, "lowest_mixture_of_other_formulas": [{"formula": "RhIn", "space_group": "Pm-3m", "share_of_atoms": 0.504, "formation_energy_eV_per_atom": -0.515, "structure_is_from": "the Materials Project"}, {"formula": "Rh3S4", "space_group": "C2/m", "share_of_atoms": 0.412, "formation_energy_eV_per_atom": -0.619, "structure_is_from": "the Materials Project"}, {"formula": "In2S3", "space_group": "I4_1/amd", "share_of_atoms": 0.084, "formation_energy_eV_per_atom": -0.767, "structure_is_from": "the Materials Project"}], "energy_above_that_mixture_meV_per_atom": -42}, "structure": {"cell": {"a": 5.632, "c": 13.608}, "sites": [["Rh", "9d", 0.5, 0, 0.5], ["In", "3a", 0, 0, 0], ["In", "3b", 0, 0, 0.5], ["S", "6c", 0, 0, 0.2851]], "relaxed_in": "r²SCAN", "before_relaxation": {"source": "a calculated one from the Materials Project", "space_group": "R-3m", "cell": {"a": 5.64, "c": 13.61}, "sites": [["Rh", "9d", 0.5, 0, 0.5], ["In", "3a", 0, 0, 0], ["In", "3b", 0, 0, 0.5], ["S", "6c", 0, 0, 0.2849]]}}, "notes_on_the_results": {"notes": ["Through its 6 S, In1 shares edges with 6 In, and corners with 6 In (In–S–In 79°). Through its 2 S, In2 shares corners with 6 In (In–S–In 79°). That count leaves out Rh.", "The relaxed crystal is itself among the listed phases, one from the Materials Project, and the Materials Project or the COD lists a sample in its space group.", "No lower state came from starting with parallel spins."]}, "run_times": {"relaxation_and_ground_state": ["r²SCAN single point, 5 runs (7 atoms): from 7 s (7×7×7 k-mesh, light settings) to 13 s (9×9×9 k-mesh) on 4 vCPUs (AMD EPYC), summing to 50 s.", "r²SCAN relaxation (7 atoms, 7×7×7 k-mesh, 5 steps): 12 s on 4 vCPUs (AMD EPYC).", "r²SCAN single point with band energies (7 atoms, 7×7×7 k-mesh, bands at 189 k-points): 19 s on 4 vCPUs (AMD EPYC).", "Together these used 5.4 vCPU-minutes."]}}